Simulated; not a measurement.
{"formula": "Y6C2I7", "space_group": "C2/m", "property": "band gap", "method": {"name": "HSE06, without phonons or spin–orbit coupling", "program": "dft", "known_error": "In our tests HSE06 left no gap in two magnets that are measured to have one of about 1 eV or more."}, "notes": ["The calculation keeps the crystal's symmetry, so it could miss a gap that needs orbitals or charges to order, or atoms to pair.", "The remaining notes are on the crystal's structure and ground state.", "Without a U, r²SCAN+rVV10 can turn an insulating oxide or halide with moments into a metal.", "r²SCAN+rVV10 can give a metal moments that are too large, or that the real one lacks, and can choose the wrong order."], "caution": "Some of these results are doubtful; see the notes after them.", "values": {"band_gap_eV": 0.0}, "structure": {"cell": {"a": 21.613, "b": 3.918, "c": 12.439, "beta": 123.46}, "sites": [["Y", "4i", 0.1899, 0, 0.8698], ["Y", "4i", 0.2669, 0, 0.3231], ["Y", "4i", 0.3629, 0, 0.9423], ["C", "4i", 0.2203, 0, 0.1001], ["I", "2a", 0, 0, 0], ["I", "4i", 0.1063, 0, 0.5587], ["I", "4i", 0.3396, 0, 0.667], ["I", "4i", 0.4454, 0, 0.2289]], "relaxed_in": "r²SCAN+rVV10", "starting_structure": "a calculated one from the Materials Project"}, "ground_state": {"method": "r²SCAN+rVV10", "program": "dft", "energy_above_hull_meV_per_atom": 0, "band_gap_eV": 0.0, "band_gap_with_spin_orbit_eV": 0.0, "magnetic_order": "ferromagnetic", "kind_of_order_is_decided_in_this_method": false}, "notes_on_the_results": {"notes": ["It isn't counted as a half-metal in HSE06: the majority spin has a gap of 0.09 eV, but the Fermi level lies at or beyond its lower edge.", "HSE06's run for the gap ends with other moments than the ground state's: the net moment per formula unit goes from 0.68 to 0.19 μB.", "The remaining notes are on the crystal's structure and ground state.", "The magnetic order is undecided, since the lowest states are too close to rank with confidence."]}, "run_times": {"this_property": ["HSE06 single point with band energies (15 atoms, 48 k-points, bands at 10 k-points, spin-polarised): 18 min on 32 vCPUs (AMD EPYC)."]}}